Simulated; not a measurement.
{"formula": "Sr2Ti6O11N2", "space_group": "Cm", "property": "Seebeck coefficient against doping and temperature", "of": {"carriers": "electrons"}, "method": {"name": "Boltzmann equation at a constant relaxation time, on HSE06's bands with spin–orbit coupling, as our own script fitted them to its levels and r²SCAN's", "program": "The DFT code and BoltzTraP2 26.3.1", "known_error": "In our only tests with gaps over 1 eV in r²SCAN, on three oxides and TiCoSb, whose gaps reach 2.2 eV, it fell short of all 14 measured coefficients, typically by a third."}, "notes": ["BoltzTraP2 interpolated the bands from 137 k-points that symmetry leaves distinct, and misses further points near the edges by about 1 meV.", "Each mass is that of one parabolic band with as many electrons and the same conductivity or Seebeck coefficient.", "While one sign of carrier conducts, the coefficient depends on how the relaxation time changes with energy, and not on its length. The second set of values has scattering in proportion to the density of states, which in doped crystals missed measurements by more, nearly always falling short, and sometimes had the wrong sign.", "Doping only moves the Fermi level in the static crystal's bands, which is crude at 10²¹ per cm³. Phonon drag and polarons are left out, and whether the crystal can be so doped or so heated isn't calculated.", "The remaining notes are on the crystal's structure and ground state.", "The gap in r²SCAN is typically 20 to 30% too narrow, by our tests."], "caution": "Some of these results are doubtful; see the notes after them.", "values": {"net_doping_per_cm3": [1e+18, 1e+19, 1e+20, 1e+21], "seebeck_coefficient_microvolt_per_K": {"300 K": [-684, -486, -287, -89], "600 K": [-749, -551, -353, -162], "900 K": [-796, -597, -399, -206]}, "seebeck_coefficient_with_scattering_by_density_of_states_microvolt_per_K": {"300 K": [-677, -479, -280, -63], "600 K": [-718, -520, -321, -119], "900 K": [-756, -558, -360, -163]}, "seebeck_coefficient_by_axis_microvolt_per_K": {"best conducting": {"300 K": [-680, -482, -282, -73], "600 K": [-730, -531, -333, -136], "900 K": [-776, -578, -380, -187]}, "second": {"300 K": [-650, -452, -254, -278], "600 K": [-879, -680, -480, -260], "900 K": [-863, -664, -465, -256]}, "third": {"300 K": [-917, -718, -519, -93], "600 K": [-764, -566, -370, -198], "900 K": [-827, -629, -431, -242]}}, "conductivity_over_relaxation_time_1e18_per_ohm_m_s": {"300 K": [0.0079, 0.079, 0.78, 6.6], "600 K": [0.0059, 0.059, 0.58, 5.1], "900 K": [0.0046, 0.046, 0.45, 4.1]}, "conductivity_over_relaxation_time_by_axis_1e18_per_ohm_m_s": {"best conducting": {"300 K": [0.022, 0.22, 2.1, 17], "600 K": [0.015, 0.15, 1.4, 12], "900 K": [0.01, 0.1, 1.0, 8.7]}, "second": {"300 K": [0.0016, 0.016, 0.15, 1.5], "600 K": [0.0021, 0.021, 0.21, 2.7], "900 K": [0.0025, 0.025, 0.26, 2.7]}, "third": {"300 K": [0.00059, 0.006, 0.064, 0.89], "600 K": [0.0011, 0.011, 0.1, 0.91], "900 K": [0.00092, 0.0092, 0.091, 0.87]}}, "fermi_level_above_the_conduction_band_bottom_eV": {"300 K": [-0.16, -0.1, -0.04, 0.05], "600 K": [-0.36, -0.24, -0.12, 0.02], "900 K": [-0.58, -0.4, -0.22, -0.03]}, "conductivity_mass_in_electron_masses": {"300 K": [3.5, 3.5, 3.6, 4.3], "600 K": [4.8, 4.8, 4.8, 5.6], "900 K": [6.2, 6.2, 6.2, 6.9]}, "seebeck_mass_in_electron_masses": {"300 K": [4.4, 4.4, 4.2, 3.2], "600 K": [3.6, 3.6, 3.6, 3.4], "900 K": [3.5, 3.5, 3.4, 3.4]}, "highest_power_factor_over_relaxation_time_1e10_W_per_m_K2_s": {"300 K": 8.3, "600 K": 13, "900 K": 17}, "doping_at_that_power_factor_per_cm3": {"300 K": 3e+20, "600 K": 8e+20, "900 K": 1e+21}, "seebeck_coefficient_at_that_power_factor_microvolt_per_K": {"300 K": -186, "600 K": -179, "900 K": -206}, "gap_of_these_bands_eV": 3.62}, "structure": {"cell": {"a": 15.09, "b": 3.804, "c": 9.232, "beta": 97.84}, "sites": [["Sr", "2a", 0, 0, 0], ["Sr", "2a", 0.0973, 0, 0.5472], ["Ti", "2a", 0.306, 0, 0.9872], ["Ti", "2a", 0.3886, 0, 0.3228], ["Ti", "2a", 0.4341, 0, 0.6767], ["Ti", "2a", 0.6653, 0, 0.8557], ["Ti", "2a", 0.7186, 0, 0.2009], ["Ti", "2a", 0.7861, 0, 0.5291], ["O", "2a", 0.254, 0, 0.1914], ["O", "2a", 0.3078, 0, 0.5144], ["O", "2a", 0.3906, 0, 0.8605], ["O", "2a", 0.4324, 0, 0.154], ["O", "2a", 0.4827, 0, 0.468], ["O", "2a", 0.6211, 0, 0.0627], ["O", "2a", 0.6782, 0, 0.3776], ["O", "2a", 0.7126, 0, 0.6633], ["O", "2a", 0.7978, 0, 0.0189], ["O", "2a", 0.8502, 0, 0.3335], ["O", "2a", 0.9074, 0, 0.645], ["N", "2a", 0.1949, 0, 0.8733], ["N", "2a", 0.5496, 0, 0.7603]], "relaxed_in": "r²SCAN", "starting_structure": "a calculated one from the Materials Project"}, "ground_state": {"method": "r²SCAN", "program": "dft", "energy_above_hull_meV_per_atom": 41, "magnetic_order": "none"}, "notes_on_the_results": {"notes": ["The bands are r²SCAN's, corrected by a fit to HSE06's own levels at 51 k-points. Near the edges the fit misses a point that is left out of it by about 8 meV, on average.", "The bands have a gap of 3.62 eV, against a gap of 2.62 eV in r²SCAN with spin–orbit coupling.", "Within 0.3 eV of their bottom, the conduction bands have minima at the zone-boundary point k = (1, 0, −0.5) (one valley), at a point near k = (0.92, 0.25, 0.29) (2 valleys, 0.09 eV higher), at the zone-boundary point k = (1, 0, 0) (one valley, 0.16 eV higher) and at a point near k = (1, 0.1, 0) (2 valleys, 0.19 eV higher). Here k is in the reciprocal axes of the conventional cell. Near the conduction band's bottom the fit misses one of HSE06's own levels by 30 meV, so a valley there may be only the fit's, and the electrons' masses and coefficients may be well off. Valleys with a barrier of under 15 meV between them count as one.", "The values without an axis are for grains of all orientations side by side. In so low a symmetry the axes are the conductivity's principal ones, which are found anew at each doping and temperature. It can conduct under 5% as well along the third as it does at best, so the coefficient there is of little use.", "The highest power factor is sought among the dopings of 10¹⁷ to 10²¹ per cm³ that give the coefficient the carriers' own sign, and leave the Fermi level within 0.5 eV of the gap. At 900 K it is still rising at one of those limits."]}, "run_times": {"this_property": ["r²SCAN+SOC single point with band energies, 5 runs (21 atoms, 40 k-points): from 38 s (bands at 9 k-points) to 1.7 min (bands at 58 k-points) on 16 vCPUs (Intel Xeon), summing to 6.1 min.", "Gaussian-process model of a hybrid's correction to the bands, 4 runs: 3 to 5 s each on 4 vCPUs (AMD EPYC), summing to 15 s.", "HSE06+SOC single point with band energies, 6 runs (21 atoms, 25 k-points, light settings): from 2.4 min (bands at 6 k-points) to 4.2 min (bands at 9 k-points) on 32 vCPUs (Intel Xeon), summing to 20 min.", "BoltzTraP2, band interpolation and Boltzmann transport (21 atoms, 30 bands, 137 irreducible k-points): 9 s on 4 vCPUs (AMD EPYC).", "BoltzTraP2, band interpolation and search for valleys (21 atoms, 30 bands, 137 irreducible k-points): 4 s on 4 vCPUs (AMD EPYC).", "Together these used 12 vCPU-hours."]}}